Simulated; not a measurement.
{"formula": "ZnBe3Se4", "space_group": "P-43m", "property": "point defect", "of": {"defect": "Zn on Be's site"}, "method": {"name": "r²SCAN supercell at one k-point, searched from several starting structures in PBEsol, corrected for its size, and set against HSE06's band edges", "program": "VASP 6.6.1, with our DFT code for the band edges and the permittivity, and pydefect 0.10.1 for the correction", "known_error": "This sort of defect wasn't checked systematically, but donors' levels deeper than 0.1 eV were 0.4 eV from measured ones on average, and anion vacancies' 0.6 eV; formation energies were 0.5 eV off for Schottky and Frenkel pairs, nearly all in halides, and a like calculation of neutral oxygen vacancies was 0.8 eV off."}, "notes": ["An electron that might trap itself beside it wasn't sought. Only the nearest neighbours are listed, so longer bonds may be left out. HSE06 often makes so wide a gap too narrow, by a few tenths of an eV or, in the widest, by over 2 eV, so levels may lie further from one edge or both than is given, and one just inside the true gap may be missed. The edges' error also passes into the formation energies of charged states, and of those with a shallow or localised carrier.", "The remaining notes are on the crystal's structure and ground state.", "The gap in r²SCAN is typically 20 to 30% too narrow, by our tests."], "structure": {"cell": {"a": 5.293}, "sites": [["Zn", "1a", 0, 0, 0], ["Be", "3c", 0, 0.5, 0.5], ["Se", "4e", 0.2618, 0.2618, 0.2618]], "relaxed_in": "r²SCAN", "starting_structure": "a calculated one, made by putting other elements into a structure from the Materials Project or the Crystallography Open Database and relaxing it with the learned potential PET-OMat"}, "values": {"host_band_gap_eV": 3.56, "stable_charges": [0], "transition_levels": [], "formation_energy_with_fermi_level_at_valence_band_top_eV": {"0": 0.08, "-2": 8.05}, "formation_energy_with_fermi_level_in_mid_gap_eV": 0.08, "growth_for_these_energies": {"favours_the_defect": "most", "chemical_potentials_from_elements_at_0_K_eV": {"Zn": 0.0, "Be": -0.18}, "in_equilibrium_with": ["the phases into which the crystal would decompose, in its place", "solid BeSe from the Materials Project", "solid ZnSe from the Materials Project"]}}, "ground_state": {"method": "r²SCAN", "program": "our DFT code", "energy_above_hull_meV_per_atom": 25, "magnetic_order": "none"}, "notes_on_the_results": {"notes": ["Charges from +2 to −2 were calculated, in a supercell of 64 atoms whose images lie 10.6 Å apart. There, at one mean-value k-point, away from Γ, VASP relaxed 16 defect structures with PBEsol, and then, with r²SCAN, the best at each charge that the defect held. A relaxation stops, often at its first step in the second functional, once it is predicted to gain under 4 meV more in the first or 8 meV in the second, and that gain is counted. One that runs out of steps may have up to 50 meV left. The size correction (after Kumagai and Oba) uses a static permittivity of 8.1.", "Aligned by the mean electrostatic potential, HSE06's valence-band top lies 0.34 eV below r²SCAN's, and its conduction-band bottom 0.06 eV above r²SCAN's, whose gap is 3.17 eV with the supercell's settings. Unless it is said below, a deep level stays put while those edges move, so its depth changes by that edge's shift.", "The defect is neutral at every Fermi level, with no level in the gap. No negative state was found to be stable in the gap (though the crossing (0/−2) lies only 0.43 eV inside the conduction band).", "At a charge of 0, it has 4 Se at 2.42 Å, where Be had 4 Se at 2.26 Å.", "These energies put the crystal 25 meV per atom above its competing phases of other formulas, which is within the functional's error, so it is taken as level with them, which narrows the chemical potentials' range or fixes them."]}, "run_times": {"this_property": ["Our DFT code, r²SCAN single point (8 atoms, 54 k-points): 6 s on 4 vCPUs (AMD EPYC).", "Our DFT code, HSE06 single point (8 atoms, 32 k-points): 10 s on 16 vCPUs (AMD EPYC).", "Our DFT code, r²SCAN single point with band energies (8 atoms, 128 k-points, bands at 4 k-points): 9 s on 4 vCPUs (AMD EPYC).", "Our DFT code, r²SCAN DFPT Γ-point phonons, permittivity and Born charges with their ground state (8 atoms, 54 k-points, further k-points of its own for the field's response): 44 s on 4 vCPUs (AMD EPYC).", "pydefect, finite-size charge corrections, 13 runs: 3 s each on 4 vCPUs (AMD EPYC), summing to 39 s.", "Its runs, timed or not, include those on the perfect crystal, and any on an element, but not those behind its hull of competing phases."]}}